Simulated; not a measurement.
{"formula": "RbCuPaTe4", "space_group": "P2_1/m", "property": "plasma frequency and Fermi velocity", "method": {"name": "r²SCAN+rVV10", "program": "The DFT code and BoltzTraP2 26.3.1", "known_error": "In our tests on 28 metals, its plasma frequencies missed the measured ones by 13% in the median and were mostly too high, most of all in the magnets Fe and FeSn, at 1.7 and 2.6 times the measured."}, "notes": ["BoltzTraP2 interpolated the bands from 2604 irreducible k-points. The sums over the Fermi surface are at 300 K, without spin–orbit coupling. The plasma frequency is Drude's, unscreened. All electrons are taken to have one mean free path λ, which isn't calculated. Correlations that make electrons heavier are left out.", "In reality an actinide's 5f bands are much changed by spin–orbit coupling and by correlation, which are left out, so these figures are only a rough guide wherever those bands reach the Fermi level.", "The remaining notes are on the crystal's structure and ground state.", "Few compounds of Pa have been made, so a missing competing phase is likelier than usual.", "DFT can miss strong correlation in the 5f bands of protactinium, so the real states at the Fermi level may be quite different."], "caution": "Some of these results are doubtful; see the notes after them.", "values": {"plasma_frequency_eV": 2.07, "rms_fermi_velocity_1e5_m_per_s": 5.67, "resistivity_times_mean_free_path_1e-16_ohm_m2": 67.5, "lowest_plasma_frequency_eV": 0.06, "highest_plasma_frequency_eV": 3.58, "resistivity_times_mean_free_path_along_best_axis_1e-16_ohm_m2": 22.5, "resistivity_times_mean_free_path_along_worst_axis_1e-16_ohm_m2": null}, "structure": {"cell": {"a": 7.382, "b": 6.33, "c": 9.988, "beta": 108.88}, "sites": [["Rb", "2e", 0.2143, 0.25, 0.049], ["Cu", "2e", 0.7285, 0.25, 0.6672], ["Pa", "2e", 0.274, 0.25, 0.5616], ["Te", "2e", 0.5591, 0.25, 0.8493], ["Te", "2e", 0.565, 0.25, 0.4032], ["Te", "4f", 0.0163, 0.5064, 0.701]], "relaxed_in": "r²SCAN+rVV10", "starting_structure": "a calculated one from the Alexandria database"}, "ground_state": {"method": "r²SCAN+rVV10", "program": "dft", "energy_above_hull_meV_per_atom": 9, "magnetic_order": "none"}, "notes_on_the_results": {"notes": ["The plasma frequency is 3.58 eV along b, 0.13 at 3° from a and 0.06 at 3° from the normal to the ab plane, with a root mean square of 2.07. On their own k-mesh, these sums have 0.16 states per eV and atom at the Fermi level.", "The resistivity times λ is 22.5 × 10⁻¹⁶ Ω m² along b, 16000 at 4° from a and 78000 at 4° from the normal to the ab plane, with a harmonic mean of 67.5. A product of over 999 isn't given as a value, since it is only rough, and the k-mesh's noise can make it far too low.", "A plasma frequency under 0.2 eV may be mostly the k-mesh's noise.", "Its free electrons move almost only along one direction. Such a metal often opens a gap by a Peierls distortion, which needs a larger cell or less symmetry than the relaxation allows.", "The remaining notes are on the crystal's structure and ground state.", "Spin–orbit coupling takes the ground state's density of states at the Fermi level from 0.16 to 0.25 per eV per atom."]}, "run_times": {"this_property": ["r²SCAN+rVV10 single point with band energies, 11 runs (14 atoms, 96 k-points): from 25 s (bands at 144 k-points) to 3.5 min (bands at 868 k-points) on 16 vCPUs (Intel Xeon), summing to 18 min.", "BoltzTraP2, band interpolation and Boltzmann transport, 5 runs (14 atoms, 6 bands): from 2 s (56 irreducible k-points) to 34 s (2,604 irreducible k-points) on 4 vCPUs (AMD EPYC), summing to 49 s.", "Together these used 4.7 vCPU-hours."]}}